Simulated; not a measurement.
{"formula": "ZrCuGeAs", "space_group": "P4/nmm", "property": "relaxed structure and formation energy", "method": {"name": "r²SCAN", "program": "dft", "known_error": "On compounds other than oxides and halides in our tests, it missed measured formation enthalpies by 0.06 eV per atom and volumes by 1.6% on average. Its competing phases and elements may have used any of our builds. Put on one zero, their energies agreed within 0.13 meV per atom in nine of ten, but about one magnetic run in fifty ended in another state."}, "notes": ["A learned potential took the relaxation's first steps, and DFT finished it. No distortion of lower symmetry was looked for, except any that an order of spins or orbitals brings, so the crystal may be unstable against one.", "The hull is built from a list of measured and predicted phases of these elements, in the same method. Most of those were relaxed by a learned potential and then loosely by DFT, which in a few left the potential's cell as it was.", "In our tests the cohesive energies of 22 transition metals missed by 0.4 eV per atom on average, and a compound carries its elements' errors in proportion.", "The states at the Fermi level are averaged over about 0.1 eV.", "A crystal with this formula and space group has been made, but this one began from another, predicted structure, and needn't have the same arrangement of atoms."], "structure": {"origin_choice": 2, "cell": {"a": 3.836, "c": 9.063}, "sites": [["Zr", "2c", 0.25, 0.25, 0.2651], ["Cu", "2a", 0.75, 0.25, 0], ["Ge", "2c", 0.25, 0.25, 0.8305], ["As", "2b", 0.75, 0.25, 0.5]], "relaxed_in": "r²SCAN", "before_relaxation": {"source": "a calculated one from the Open Quantum Materials Database", "space_group": "P4/nmm", "origin_choice": 2, "cell": {"a": 3.863, "c": 9.057}, "sites": [["Zr", "2c", 0.25, 0.25, 0.2651], ["Cu", "2a", 0.75, 0.25, 0], ["Ge", "2c", 0.25, 0.25, 0.8267], ["As", "2b", 0.75, 0.25, 0.5]]}}, "values": {"formation_energy_eV_per_atom": -0.59, "energy_above_hull_meV_per_atom": 76, "cohesive_energy_eV_per_atom": 4.67, "band_gap_eV": 0.0, "states_at_fermi_level_per_eV_per_atom": 0.25, "unenhanced_sommerfeld_coefficient_mJ_per_K2_per_mol_of_atoms": 0.58, "density_g_per_cm3": 7.53, "volume_Å3_per_atom": 16.67, "magnetic_order": "none", "dimensions_of_bonding": 3, "is_polar": false, "nearest_neighbours_Å": {"Cu–Ge": 2.46, "As–As": 2.71, "Zr–Ge": 2.85}, "neighbours": {"Zr": "4 Ge at 2.85 Å, 4 As at 2.87 Å and 4 Cu at 3.07 Å", "Cu": "4 Ge at 2.46 Å, 4 Cu at 2.71 Å and 4 Zr at 3.07 Å [cuboctahedron]", "Ge": "4 Cu at 2.46 Å and 4 Zr at 2.85 Å", "As": "4 As at 2.71 Å and 4 Zr at 2.87 Å"}, "shortest_distances_of_other_pairs_Å": {"Zr–Zr": 3.84, "Ge–Ge": 3.84}, "lowest_mixture_of_other_formulas": [{"formula": "ZrAs", "space_group": "P6_3/mmc", "share_of_atoms": 0.5, "formation_energy_eV_per_atom": -1.332, "structure_is_from": "the Materials Project"}, {"formula": "Cu", "share_of_atoms": 0.25}, {"formula": "Ge", "share_of_atoms": 0.25}], "energy_above_that_mixture_meV_per_atom": 76}, "notes_on_the_results": {"notes": ["Through its 4 As, Zr shares edges with 4 Zr, and corners with 4 Zr (Zr–As–Zr 84°). That count leaves out Cu and Ge.", "The formation energy is relative to ω-Zr (lower in r²SCAN than its usual form), fcc Cu, diamond Ge and black As (not its usual form).", "Another structure of this formula, one from the Materials Project in space group P4/nmm too but with its atoms arranged differently, lies 73 meV per atom below the crystal. That structure has a formation energy of −0.663 eV per atom and 16.6 Å³ per atom, and is listed with 8 atoms in its primitive cell. On its own mesh of k-points, that structure's gap is zero in r²SCAN.", "No lower state came from starting with parallel spins."]}, "run_times": {"relaxation_and_ground_state": ["The learned potential PET-MAD, first guess at the structure, which DFT may not use (8 atoms): 19 s on 4 vCPUs (Intel Xeon).", "r²SCAN single point, 5 runs (8 atoms): from 7 s (256 k-points, light settings) to 13 s (648 k-points) on 4 vCPUs (AMD EPYC), summing to 53 s.", "r²SCAN relaxation (8 atoms, 294 k-points, 6 steps): 17 s on 4 vCPUs (AMD EPYC).", "r²SCAN relaxation (8 atoms, 648 k-points, 6 steps): 11 s on 16 vCPUs (AMD EPYC).", "r²SCAN single point with band energies (8 atoms, 300 k-points, bands at 160 k-points): 15 s on 4 vCPUs (AMD EPYC).", "Together these used 9.9 vCPU-minutes."]}}